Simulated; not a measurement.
{"material": "amorphous Ta₀.₇Y₀.₃O₂.₂ on SiGe", "family": "amorphous insulators on silicon, germanium and other cubic channels", "design": {"channel": "SiGe", "host": "Ta", "guest": "Y", "share": 0.3, "nitrogen": 0}, "what": "one cell of amorphous Ta₀.₇Y₀.₃O₂.₂", "formula": "Ta21Y9O66", "method": "Quenched from the melt with the learned potential PET-MAD, which also gave the vibrations, and relaxed with its cell in r²SCAN (our DFT code). The gap with vibrations is from one snapshot, so its difference from the gap at rest is noisy. A gap is at Γ. It passes over one filled level for every 20 anions, and up to as many empty ones that are spread over fewer than ten atoms. The optical permittivity is from r²SCAN in VASP.", "check_against_measurements": {"summary": "This method failed its check, against internal photoemission from one group on 12 channels and photoemission from seven groups on silicon. Between channels, a change in the insulator's conduction edge over the channel's valence edge was 0.68 eV off (root mean square), where 0.5 was allowed and predicting no change gives 0.70. A change of insulator was 0.69 eV off for electrons, against 0.64, and 0.87 for holes, against 0.92. Without silica, both were about twice as far off as predicting no change. Against internal photoemission, the conduction edges of insulators other than silica lay 0.5 eV too low on silicon, on average, and 0.5 eV too high on germanium. Barriers for holes were 0.7 eV too high on average, and Al₂O₃'s and HfO₂'s on silicon 0.9 to 2.3 eV too high. Nine of the alloy channels weren't compared, SiGe among them. The channel's gap, which the barrier for electrons subtracts, is unchecked, as are the density, the permittivity and the bonds.", "properties": {}}, "caveats": ["By our own rule, a cell is partly crystallised if its cations' strongest Bragg peak is over half a perfect crystal's. Glassy ones have 0.15 to 0.4 of it, and some lie between.", "The hybrid's gaps of these glasses can miss those of real films by about 2 eV either way. Silica's is 9.9 eV against a measured 8.9 (Afanas'ev and Stesmans, 2000)."], "quench_ps": 14.4, "partly_crystallised": false, "density_g_cm3": 6.774, "optical_permittivity_zz": 3.863, "gap_ev": {"r2scan": 4.003, "hse06": 5.071, "dielectric_dependent_pbe0": 5.923, "dielectric_dependent_pbe0_with_vibrations": 5.665}, "cations": {"Ta": {"anions_around": 5.524, "median_bond_angstrom": 1.96}, "Y": {"anions_around": 6.667, "median_bond_angstrom": 2.306}}, "largest_force_left_ev_angstrom": 0.022, "structure_from_learned_potential": {"lattice_angstrom": [[11.203, 0.0, 0.0], [0.0, 11.203, 0.0], [0.0, 0.0, 11.203]], "sites_fractional": [["O", 0.3032, 0.8298, 0.6662], ["Y", 0.0832, 0.8133, 0.7982], ["O", 0.8058, 0.1314, 0.7916], ["O", 0.97, 0.1816, 0.2573], ["Ta", 0.0651, 0.5377, 0.3802], ["Ta", 0.2833, 0.7878, 0.0268], ["O", 0.9885, 0.8785, 0.6086], ["O", 0.303, 0.5258, 0.6215], ["O", 0.7821, 0.4136, 0.4367], ["O", 0.3706, 0.2153, 0.3606], ["Ta", 0.9224, 0.0156, 0.2734], ["O", 0.3188, 0.6101, 0.076], ["Y", 0.4438, 0.5489, 0.9115], ["O", 0.021, 0.5056, 0.5411], ["O", 0.5222, 0.4489, 0.4671], ["Ta", 0.6505, 0.4458, 0.345], ["Ta", 0.5368, 0.7176, 0.211], ["O", 0.9611, 0.6698, 0.3533], ["Ta", 0.7375, 0.5269, 0.0375], ["O", 0.0464, 0.3743, 0.3364], ["O", 0.5301, 0.1828, 0.8637], ["Ta", 0.1257, 0.2554, 0.2215], ["O", 0.6889, 0.2024, 0.0201], ["O", 0.4281, 0.8151, 0.1195], ["O", 0.7505, 0.6209, 0.8773], ["O", 0.1251, 0.7321, 0.9857], ["O", 0.604, 0.3283, 0.6652], ["O", 0.9331, 0.1225, 0.9981], ["O", 0.3899, 0.0519, 0.7117], ["O", 0.375, 0.2678, 0.6173], ["Ta", 0.2226, 0.9418, 0.3259], ["O", 0.2424, 0.9041, 0.8967], ["O", 0.9401, 0.9125, 0.1508], ["O", 0.0781, 0.3582, 0.7242], ["O", 0.9587, 0.1517, 0.5265], ["O", 0.4578, 0.4597, 0.2211], ["O", 0.0754, 0.289, 0.072], ["O", 0.7684, 0.1009, 0.2358], ["O", 0.835, 0.3985, 0.9707], ["Ta", 0.3013, 0.546, 0.2319], ["Ta", 0.8424, 0.5697, 0.7563], ["Ta", 0.1532, 0.5131, 0.7185], ["O", 0.5454, 0.0515, 0.1877], ["O", 0.2628, 0.3669, 0.2205], ["O", 0.6881, 0.9757, 0.9853], ["Y", 0.6939, 0.3022, 0.8417], ["O", 0.23, 0.5634, 0.4086], ["Ta", 0.5935, 0.7237, 0.6243], ["Y", 0.9192, 0.3382, 0.5557], ["O", 0.1431, 0.6796, 0.6474], ["O", 0.2017, 0.8483, 0.1806], ["O", 0.2142, 0.798, 0.4309], ["O", 0.2317, 0.5258, 0.8551], ["O", 0.7388, 0.4338, 0.1857], ["O", 0.4124, 0.3875, 0.801], ["Y", 0.8374, 0.2651, 0.1242], ["Ta", 0.385, 0.2186, 0.7866], ["O", 0.0855, 0.0694, 0.735], ["O", 0.0011, 0.6053, 0.7897], ["O", 0.6364, 0.6111, 0.3191], ["Ta", 0.0585, 0.0307, 0.5768], ["O", 0.4358, 0.2142, 0.0818], ["O", 0.5921, 0.6338, 0.0765], ["O", 0.3786, 0.9608, 0.355], ["O", 0.6281, 0.8432, 0.267], ["O", 0.6725, 0.8136, 0.5138], ["Ta", 0.832, 0.0215, 0.911], ["O", 0.189, 0.1001, 0.2384], ["O", 0.5966, 0.2871, 0.2902], ["O", 0.4577, 0.9812, 0.9358], ["O", 0.9186, 0.8901, 0.861], ["O", 0.8535, 0.6351, 0.0889], ["O", 0.5428, 0.5685, 0.7053], ["Y", 0.0082, 0.7251, 0.1433], ["O", 0.4542, 0.7075, 0.5326], ["Ta", 0.395, 0.9005, 0.801], ["O", 0.0406, 0.9561, 0.3801], ["Y", 0.4019, 0.0957, 0.5074], ["O", 0.209, 0.0404, 0.4984], ["O", 0.8094, 0.9402, 0.3782], ["O", 0.2532, 0.2029, 0.8793], ["O", 0.8267, 0.4091, 0.7173], ["Ta", 0.4778, 0.4217, 0.6271], ["Ta", 0.6479, 0.005, 0.3149], ["Y", 0.8639, 0.7853, 0.4868], ["Ta", 0.558, 0.092, 0.0223], ["O", 0.3906, 0.7404, 0.8914], ["Ta", 0.4387, 0.2866, 0.2317], ["O", 0.5873, 0.0647, 0.4518], ["O", 0.396, 0.6691, 0.2974], ["O", 0.5467, 0.8371, 0.7349], ["O", 0.1264, 0.5724, 0.2108], ["Ta", 0.283, 0.7028, 0.5489], ["O", 0.6049, 0.4466, 0.9461], ["Y", 0.0657, 0.2218, 0.8713], ["O", 0.7774, 0.659, 0.6296]]}, "structure_after_r2scan": {"lattice_angstrom": [[11.273, 0.387, 0.394], [0.387, 11.085, -0.208], [0.394, -0.208, 11.126]], "sites_fractional": [["O", 0.2935, 0.8303, 0.6798], ["Y", 0.0909, 0.8255, 0.8051], ["O", 0.8089, 0.0992, 0.7839], ["O", 0.954, 0.1997, 0.2816], ["Ta", 0.0629, 0.5541, 0.3941], ["Ta", 0.2753, 0.7892, 0.0331], ["O", 0.9828, 0.8838, 0.6258], ["O", 0.3174, 0.5264, 0.6258], ["O", 0.7659, 0.4236, 0.4103], ["O", 0.3618, 0.2105, 0.3607], ["Ta", 0.9242, 0.0255, 0.2832], ["O", 0.3233, 0.6083, 0.0788], ["Y", 0.4583, 0.5494, 0.9106], ["O", 0.9823, 0.5274, 0.5485], ["O", 0.5142, 0.4464, 0.4622], ["Ta", 0.6331, 0.449, 0.3258], ["Ta", 0.5288, 0.7279, 0.2024], ["O", 0.9592, 0.6883, 0.3593], ["Ta", 0.7505, 0.5206, 0.0148], ["O", 0.0465, 0.384, 0.3582], ["O", 0.5479, 0.1723, 0.8464], ["Ta", 0.1214, 0.2589, 0.2321], ["O", 0.7021, 0.1871, 0.0018], ["O", 0.4175, 0.8234, 0.1184], ["O", 0.7674, 0.6049, 0.8589], ["O", 0.1265, 0.7339, 0.9886], ["O", 0.629, 0.321, 0.6436], ["O", 0.9385, 0.1215, 0.9935], ["O", 0.3878, 0.049, 0.7113], ["O", 0.3927, 0.2641, 0.6212], ["Ta", 0.2136, 0.9359, 0.3393], ["O", 0.2396, 0.9143, 0.9166], ["O", 0.9556, 0.9157, 0.16], ["O", 0.1143, 0.3608, 0.7387], ["O", 0.9418, 0.1587, 0.5544], ["O", 0.4538, 0.4453, 0.2255], ["O", 0.0653, 0.288, 0.087], ["O", 0.7723, 0.0963, 0.2191], ["O", 0.8531, 0.3794, 0.9564], ["Ta", 0.3028, 0.5435, 0.2326], ["Ta", 0.8687, 0.5633, 0.7268], ["Ta", 0.1727, 0.5141, 0.7397], ["O", 0.5361, 0.0827, 0.1876], ["O", 0.2593, 0.3574, 0.219], ["O", 0.683, 0.9621, 0.9912], ["Y", 0.7124, 0.2884, 0.8195], ["O", 0.2258, 0.5647, 0.4191], ["Ta", 0.5974, 0.7184, 0.6158], ["Y", 0.9009, 0.3413, 0.5092], ["O", 0.1467, 0.6772, 0.6576], ["O", 0.1928, 0.8393, 0.1941], ["O", 0.2099, 0.7997, 0.4457], ["O", 0.2494, 0.5334, 0.8711], ["O", 0.7261, 0.4336, 0.165], ["O", 0.43, 0.3844, 0.8024], ["Y", 0.8358, 0.2601, 0.1207], ["Ta", 0.3958, 0.2161, 0.7902], ["O", 0.0855, 0.0635, 0.7508], ["O", 0.0097, 0.5949, 0.7982], ["O", 0.6123, 0.6168, 0.3097], ["Ta", 0.0457, 0.0343, 0.5936], ["O", 0.4362, 0.2276, 0.0619], ["O", 0.5928, 0.6354, 0.067], ["O", 0.3693, 0.9528, 0.3515], ["O", 0.6238, 0.8534, 0.2476], ["O", 0.6661, 0.8081, 0.4995], ["Ta", 0.8295, 0.0216, 0.9229], ["O", 0.1716, 0.0951, 0.2494], ["O", 0.5988, 0.2809, 0.2815], ["O", 0.4541, 0.9893, 0.933], ["O", 0.9196, 0.8792, 0.884], ["O", 0.8561, 0.6238, 0.0825], ["O", 0.55, 0.5644, 0.6976], ["Y", 0.999, 0.7168, 0.1431], ["O", 0.455, 0.7075, 0.5341], ["Ta", 0.3891, 0.9018, 0.8057], ["O", 0.0259, 0.9599, 0.4003], ["Y", 0.3877, 0.0912, 0.507], ["O", 0.1954, 0.0456, 0.5047], ["O", 0.7997, 0.9556, 0.3787], ["O", 0.2599, 0.2098, 0.8862], ["O", 0.8435, 0.4005, 0.6994], ["Ta", 0.4929, 0.4139, 0.6258], ["Ta", 0.6456, 0.0126, 0.3012], ["Y", 0.8593, 0.8098, 0.4977], ["Ta", 0.5593, 0.0936, 0.0076], ["O", 0.3936, 0.7428, 0.8927], ["Ta", 0.4427, 0.2662, 0.2289], ["O", 0.575, 0.067, 0.4439], ["O", 0.386, 0.6713, 0.2921], ["O", 0.5443, 0.8353, 0.7318], ["O", 0.1249, 0.5687, 0.2215], ["Ta", 0.287, 0.6981, 0.5546], ["O", 0.6222, 0.4397, 0.9317], ["Y", 0.0708, 0.23, 0.8809], ["O", 0.7804, 0.6718, 0.6294]]}, "run_times": ["r²SCAN and HSE06 on the channel's crystal in our DFT code (8 atoms): 40 s on 16 vCPUs (AMD EPYC).", "melt, quench and vibrations of the glass with PET-MAD, 6 runs (96 atoms): 1,650 to 1,811 s each on 4 vCPUs (AMD EPYC).", "r²SCAN relaxation of the glass in our DFT code, 6 runs (96 atoms): 253 to 549 s each on 16 vCPUs (AMD EPYC, Intel Xeon).", "levels of the glass in our DFT code, once with HSE06 and twice with dielectric-dependent PBE0, 6 runs (96 atoms): 205 to 773 s each on 16 vCPUs (AMD EPYC, Intel Xeon).", "melt and quench of the insulator on the channel with PET-MAD, 10 runs (219 atoms): 651 to 1,032 s each on 16 vCPUs (AMD EPYC, Intel Xeon).", "r²SCAN relaxation of the stack in our DFT code, 10 runs (219 atoms): 188 to 1,100 s each on 16 vCPUs (AMD EPYC, Intel Xeon)."]}